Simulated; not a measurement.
{"formula": "BaCO3", "space_group": "Pnma", "property": "point defect", "of": {"defect": "Cl on O's site", "site": ["O", "4c", 0.0892, 0.25, 0.6001]}, "method": {"name": "HSE06 supercell at one k-point, with the atoms held where r²SCAN left them after a search in PBEsol, and corrected for its size", "program": "VASP 6.6.1, with our DFT code for the band gap and the permittivities, and pydefect 0.10.1 for the correction", "known_error": "Twenty donors' levels were 0.13 eV from measured ones on average, but the eight deeper than 0.1 eV were 0.3 off and the worst 1.2."}, "notes": ["Charges from +1 to −1 were calculated, in a supercell of 80 atoms whose images lie 11.0 Å apart. There, at one mean-value k-point, away from Γ, VASP relaxed twelve defect structures with PBEsol, and then, with r²SCAN, the best at each charge that the defect held. A relaxation stops, often at its first step in the second functional, once it is predicted to gain under 4 meV more in the first or 8 meV in the second, and that gain is counted. One that runs out of steps may have up to 50 meV left. The size correction (after Kumagai and Oba) uses a static permittivity of 6.9 to 7.8 by axis. Of two sites it is on the one that is lowest at a charge of +1, by 0.12 eV in PBEsol. Its other charges were started only there, and on another site its levels may differ.", "Only the nearest neighbours are listed, so longer bonds may be left out.", "The remaining notes are on the crystal's structure and ground state.", "The gap in r²SCAN is typically 20 to 30% too narrow, by our tests."], "caution": "Some of these results are doubtful; see the notes after them.", "values": {"host_band_gap_eV": 6.27, "stable_charges": [1, 0, -1], "transition_levels": [{"charges": "+1/0", "above_valence_band_eV": 3.14, "below_conduction_band_eV": 3.13}, {"charges": "0/-1", "above_valence_band_eV": 3.73, "below_conduction_band_eV": 2.54}]}, "structure": {"cell": {"a": 6.396, "b": 5.332, "c": 8.948}, "sites": [["Ba", "4c", 0.2458, 0.25, 0.0838], ["C", "4c", 0.0823, 0.25, 0.7441], ["O", "4c", 0.0892, 0.25, 0.6001], ["O", "8d", 0.0825, 0.0406, 0.8163]], "relaxed_in": "r²SCAN", "starting_structure": "a measured one from the Crystallography Open Database"}, "ground_state": {"method": "r²SCAN", "program": "our DFT code", "energy_above_hull_meV_per_atom": 0, "magnetic_order": "none"}, "notes_on_the_results": {"notes": ["VASP then ran HSE06 on three of the defect's structures and on the perfect cell, with the atoms held. Those are the states that were stable in r²SCAN or might become so, and the hybrid hasn't tested any other charge. The valence-band top is the perfect cell's highest level, moved by r²SCAN's step from its k-point to the true top, and the gap of 6.3 eV is HSE06's by our DFT code.", "As the Fermi level rises through the gap, the defect's charge goes from +1 to 0, then −1. (+1/0) lies 3.14 eV above the valence-band top and 3.13 eV below the conduction-band bottom. (0/−1) lies 3.73 eV above the valence-band top and 2.54 eV below the conduction-band bottom.", "Counting from the valence-band top, the study from r²SCAN's energies, in the same gap, has (+1/0) at 2.94 eV; (0/−1) at 3.67 eV.", "At a charge of +1, it has 1 C at 1.90 Å, where O had 1 C at 1.29 Å, and lies 0.6 Å off the site. At a charge of 0, with one unpaired electron and 92% of the atoms' spin on one C and two O, it has 2 C at 2.84 to 3.61 Å, 9 O at 2.93 to 3.47 Å and 5 Ba at 2.95 to 3.65 Å, where O had 2 C at 1.29 to 3.45 Å, 6 O at 2.23 to 3.43 Å and 3 Ba at 2.74 to 2.87 Å, and lies 1.3 Å off the site. At a charge of −1, it has 8 O at 2.86 to 3.46 Å and 5 Ba at 2.94 to 3.40 Å, where O had 1 C at 1.29 Å, 4 O at 2.23 to 3.43 Å and 3 Ba at 2.74 to 2.87 Å (of which 1 C is now 3.53 Å away), and lies 1.7 Å off the site, and one O atom has moved 1.3 Å off its site.", "At a charge of −1, HSE06 leaves a force of 0.7 eV/Å, net of any in the perfect cell, on an atom, so that state might gain up to some tenths of an eV by relaxing.", "HSE06 often makes so wide a gap too narrow, by a few tenths of an eV or, in the widest, by over 2 eV, so levels may lie further from one edge or both than is given, and one just inside the true gap may be missed."]}, "run_times": {"this_property": ["Our DFT code, r²SCAN single point (20 atoms, 36 k-points): 11 s on 4 vCPUs (AMD EPYC).", "Our DFT code, HSE06 single point (20 atoms, 24 k-points): 39 s on 16 vCPUs (AMD EPYC).", "Our DFT code, r²SCAN single point with band energies (20 atoms, 90 k-points, bands at 4 k-points): 13 s on 4 vCPUs (AMD EPYC).", "Our DFT code, r²SCAN DFPT Γ-point phonons, permittivity and Born charges with their ground state (20 atoms, 36 k-points, further k-points of its own for the field's response): 31 s on 16 vCPUs (AMD EPYC).", "pydefect, finite-size charge corrections, 15 runs: 2 to 4 s each on 4 vCPUs, summing to 38 s.", "Its runs, timed or not, include those on the perfect crystal, and the semilocal search for the defect's structures."]}}